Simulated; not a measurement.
{"formula": "Ag2SnSbS4", "space_group": "Pmn2_1", "property": "Bader charges", "method": {"name": "r²SCAN+rVV10, with Bader's analysis of the density", "program": "our DFT code", "known_error": "In our tests on over 100 crystals, our DFT code's and VASP's mean charges of an element differed by 0.01 e in the median, and by about 0.3 e at most, in perchlorates, where our DFT code's match a calculation with all the electrons."}, "notes": ["A Bader charge is not an oxidation state: in a salt it's usually smaller, and in an alloy it also counts how the atoms share the space.", "Our own script averages the atoms' charges, and gives any maximum of the density on a bond between two like atoms of a non-metal or metalloid to those atoms.", "Electrons between the atoms, as in an electride, count as an atom's unless the density has a maximum there.", "The values leave out spin–orbit coupling."], "caution": "The crystal's structure or ground state is in some doubt; see the notes after the results.", "structure": {"cell": {"a": 10.796, "b": 5.54, "c": 5.574}, "sites": [["Ag", "4b", 0.2503, 0.2387, 0], ["Sn", "2a", 0, 0.259, 0.5183], ["Sb", "2a", 0, 0.742, 0.0093], ["S", "2a", 0, 0.2881, 0.0314], ["S", "2a", 0, 0.7591, 0.5586], ["S", "4b", 0.2507, 0.2517, 0.5168]], "relaxed_in": "r²SCAN+rVV10", "starting_structure": "a calculated one from the Alexandria database"}, "values": {"mean_charges_e": {"Ag": 0.49, "Sn": 1.23, "Sb": 1.23, "S": -0.86}, "mean_basin_volumes_Å3": {"Ag": 18.2, "Sn": 18.9, "Sb": 20.0, "S": 22.8}}, "ground_state": {"method": "r²SCAN+rVV10", "program": "our DFT code", "energy_above_hull_meV_per_atom": 93, "magnetic_order": "none"}, "notes_on_the_results": {"notes": ["The remaining notes are on the crystal's structure and ground state.", "The crystal's relaxation moved far from the starting structure.", "Started from a learned potential's guess instead, DFT relaxes the crystal into another form, with space group Pmn2_1 and 22.80 Å³ per atom, which is 4 meV per atom lower."]}, "run_times": {"this_property": ["Our DFT code, r²SCAN+rVV10 single point with Bader charges (16 atoms, 294 k-points): 24 s on 16 vCPUs (AMD EPYC)."]}}